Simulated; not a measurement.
{"formula": "K2UTiO6", "space_group": "Fm-3m", "property": "band gap", "method": {"name": "HSE06, without phonons or spin–orbit coupling, but for the values that name the coupling", "program": "dft", "known_error": "In our three tests on gaps that end in an empty f level, HSE06 without spin–orbit coupling lay 0 to 1.1 eV above the measured optical gap."}, "notes": ["The change that spin–orbit coupling makes to the gap is from HSE06 made self-consistent with it."], "values": {"band_gap_eV": 3.54, "gap_type": "indirect", "valence_top_at": "Γ", "conduction_bottom_at": "L", "least_direct_gap_eV": 3.62, "least_direct_gap_at": "Γ", "band_gap_with_spin_orbit_eV": 3.24, "least_direct_gap_with_spin_orbit_eV": 3.38}, "structure": {"cell": {"a": 8.13}, "sites": [["K", "8c", 0.25, 0.25, 0.25], ["U", "4a", 0, 0, 0], ["Ti", "4b", 0.5, 0.5, 0.5], ["O", "24e", 0.2566, 0, 0]], "relaxed_in": "r²SCAN", "starting_structure": "a calculated one from the Alexandria database"}, "ground_state": {"method": "r²SCAN", "program": "dft", "energy_above_hull_meV_per_atom": 20, "band_gap_eV": 2.12, "band_gap_with_spin_orbit_eV": 1.82, "magnetic_order": "none"}, "run_times": {"this_property": ["HSE06 single point with band energies, 2 runs (10 atoms): 10 s (3×3×3 k-mesh, bands at 2 k-points) and 11 s (4×4×4 k-mesh, bands at 1 k-point) on 16 vCPUs.", "HSE06+SOC single point with band energies (10 atoms, 3×3×3 k-mesh, bands at 2 k-points): 43 s on 16 vCPUs (AMD EPYC).", "Together these used 17 vCPU-minutes."]}}